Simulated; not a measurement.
{"formula": "K6Na3GaSb4", "space_group": "P6_3/mmc", "property": "point defect", "of": {"defect": "interstitial Sb"}, "method": {"name": "HSE06 supercell at one k-point, with the atoms held where r²SCAN+rVV10 left them after a search in PBEsol, and corrected for its size", "program": "VASP 6.6.1, with our DFT code for the band gap and the permittivities, and pydefect 0.10.1 for the correction"}, "notes": ["Charges from +1 to −3 were calculated, in a supercell of 56 atoms whose images lie 10.1 Å apart. There, at one mean-value k-point, away from Γ, VASP relaxed 17 defect structures with PBEsol, and then, with r²SCAN+rVV10, the best at each charge that the defect held. A relaxation stops, often at its first step in the second functional, once it is predicted to gain under 4 meV more in the first or 8 meV in the second, and that gain is counted. One that runs out of steps may have up to 50 meV left. The size correction (after Kumagai and Oba) uses a static permittivity of 9.8 to 12.2 by axis.", "Each charge's spin was chosen at a k-point that splits degenerate levels, and in PBEsol unless another came close there, so a higher one may be the true one. Only its likeliest places were calculated, so a lower one may have been missed. Only the nearest neighbours are listed, so longer bonds may be left out.", "The remaining notes are on the crystal's structure and ground state.", "Without spin–orbit coupling, a narrow gap in r²SCAN+rVV10 of a compound of Sb, Te, Hg or Tl can be too wide as well as too narrow."], "caution": "Some of these results are doubtful; see the notes after them.", "values": {"host_band_gap_eV": 1.38}, "structure": {"cell": {"a": 10.103, "c": 10.422}, "sites": [["K", "12k", 0.208, 0.416, 0.5384], ["Na", "6h", 0.1153, 0.2306, 0.25], ["Ga", "2c", "1/3", "2/3", 0.25], ["Sb", "2a", 0, 0, 0], ["Sb", "6h", 0.482, 0.964, 0.25]], "relaxed_in": "r²SCAN+rVV10", "starting_structure": "a calculated one from the Materials Project"}, "ground_state": {"method": "r²SCAN+rVV10", "program": "our DFT code", "energy_above_hull_meV_per_atom": 0, "magnetic_order": "none"}, "notes_on_the_results": {"notes": ["VASP then ran HSE06 on four of the defect's structures and on the perfect cell, with the atoms held. Those are the states that were stable in r²SCAN or might become so, and the hybrid hasn't tested any other charge. The valence-band top is the perfect cell's highest level, moved by r²SCAN's step from its k-point to the true top, and the gap of 1.4 eV is HSE06's by our DFT code. These values leave out spin–orbit coupling, which narrows the ground state's gap by 0.07 eV.", "The study in r²SCAN has these doubts. The charge −1 may be stable, since it gives way only to a state with a further electron in a wide orbital, which so small a cell favours. So its energy and levels aren't settled. That charge may be the lowest in mid-gap, so the energy there isn't settled. The hybrid ran only on its structures, so a level beside a charge of −1 isn't settled here either.", "A carrier that is widely spread in r²SCAN isn't shown to be localised in the hybrid. In so small a cell its exchange with itself and the size correction then make its level too deep, so that isn't settled.", "As the Fermi level rises through the gap, the defect's charge seems to go from +1 to 0, then −2. (+1/0) lies 0.08 eV above the valence-band top and 1.30 eV below the conduction-band bottom. (0/−2) isn't settled, and came out 1.18 eV above the valence-band top and 0.20 eV below the conduction-band bottom. It takes more than one electron at once (negative U), and there the charge −1 lies 0.32 eV higher.", "Counting from the valence-band top, the study from r²SCAN+rVV10's energies, in the same gap, has (+1/0) at 0.02 eV; (0/−2) at 1.12 eV. Not all of that study's levels are settled.", "At a charge of −2, with one unpaired electron and 30% of the atoms' spin on one Ga, it has 2 Sb at 2.97 to 3.12 Å, 2 K at 3.11 Å and 2 Na at 3.29 to 3.36 Å, and 2 K atoms have moved 0.8 Å away from it. At a charge of 0, with one unpaired electron and 49% of the atoms' spin on one Sb, it has 2 Sb at 2.96 to 3.00 Å and 2 K at 3.16 Å, and 2 K atoms have moved 0.7 Å away from it. At a charge of +1, it has 3 Sb at 3.05 to 3.21 Å and 6 K at 3.31 to 3.48 Å.", "That near the conduction-band bottom, and at so high a charge, (0/−2) may not lie in the gap at all, given the error of the correction for the cell's size.", "The level (+1/0) lies so near the valence-band top that the charge +1 may not be stable."], "on_the_method": {"known_error": "This sort of defect wasn't checked systematically, but donors' levels deeper than 0.1 eV were 0.3 eV from measured ones on average, and anion vacancies' 0.5 eV."}}, "run_times": {"this_property": ["Our DFT code, r²SCAN single point (28 atoms, 3×3×3 k-mesh): 24 s on 4 vCPUs (AMD EPYC).", "Our DFT code, r²SCAN single point (28 atoms, 4×4×4 k-mesh): 7 s on 16 vCPUs (AMD EPYC).", "Our DFT code, r²SCAN single point with band energies, 3 runs (28 atoms, 3×3×3 k-mesh): from 12 s (bands at 6 k-points) to 18 s (bands at 18 k-points) on 16 vCPUs (AMD EPYC), summing to 45 s.", "Our DFT code, r²SCAN single point with band energies (28 atoms, 3×3×3 k-mesh, bands at 4 k-points): 36 s on 4 vCPUs (AMD EPYC).", "Our DFT code, HSE06 single point with band energies (28 atoms, 2×2×2 k-mesh, bands at 1 k-point): 2.2 min on 32 vCPUs (AMD EPYC).", "Our DFT code, r²SCAN DFPT Γ-point phonons, permittivity and Born charges with their ground state (28 atoms, 3×3×3 k-mesh, 4×4×4 k-mesh for the density and further k-points of its own for the field's response): 5.2 min on 16 vCPUs (AMD EPYC).", "pydefect, finite-size charge corrections, 22 runs: 2 to 3 s each on 4 vCPUs (AMD EPYC), summing to 51 s.", "Its runs, timed or not, include those on the perfect crystal, and the semilocal search for the defect's structures."]}}